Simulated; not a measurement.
{"material": "AuAl₂", "family": "compounds of solder joints and wire bonds", "design": {"compound": "AuAl2", "pad": "Au", "solder": "Al"}, "formula": "AuAl2", "started_from": "a measured structure of the plain compound (Wyckoff, Crystal Structures, volume 1, 1963; Crystallography Open Database 9008999)", "space_group_of_that_start": "Fm-3m", "method": "r²SCAN, at 0 K, with the cell and atoms relaxed and without spin–orbit coupling", "check_against_measurements": {"summary": "For plain compounds the change of volume passed its check against diffraction, where differences between two missed by 1.6 percentage points (root mean square, 106 crystals), or 2.1 for those of Fe and Co (19). Differences in the heat missed calorimetry's by 11 kJ for each mole of atoms on 44 crystals, and by 9 on 8 of Fe and Co. Young's modulus was compared with measurements on 15, one of them calculated in another structure, while Fe₃Al, tried later, gave no value. The energy above rivals is unchecked.", "properties": {"change of volume": {"bar": "met", "least_change_taken_as_resolved": "2.2 percentage points"}, "heat of reaction": {"bar": "missed, with an error in a change of 11 kJ for each mole of atoms, against a bar of 8 and 27 for predicting no change", "least_change_taken_as_resolved": "11.1 kJ/mol of atoms"}, "Young's modulus": {"bar": "missed, with an error in a ratio of a factor of 1.33, against a bar of 1.22 and 1.58 for predicting no change", "least_change_taken_as_resolved": "34%"}}}, "warnings": "The compound is in the lowest of the ordered structures that were tried, which isn't always the one that is known, and it may form only when hot or under pressure. Most measured compounds of Cu, Ni, Fe and Co give out more heat than is calculated, so a positive heat needn't mean that one doesn't form. The rivals are the elements and a list of binary compounds, calculated in the same way, with no solid solutions or ternary compounds. Phonons aren't tested.", "volume_change_on_forming_from_the_solid_elements_percent": 9.94, "heat_of_formation_kJ_per_mole_of_atoms": -46.64, "energy_above_its_rivals_kJ_per_mole_of_atoms": -20.61, "rivals_lowest_mixture_by_shares_of_the_atoms": {"Al": 0.333, "AuAl": 0.667}, "largest_move_of_an_atom_on_relaxing_angstrom": 0.0, "largest_strain_of_the_cells_shape_percent": 0.0, "passes_the_test_of_stability": true, "test_of_stability": "On relaxing, no atom moves by over 0.6 Å and the cell's shape strains by at most 12%. The crystal also lies at most 5 kJ for each mole of atoms above its rivals, or, if the compound without additives already lies above its own rivals, at most 5 kJ more than that.", "volume_cubic_angstrom_per_atom": 18.089, "density_g_per_cm3": 7.678, "structure_before_relaxing": {"cell_angstrom": [[0.0, 3.0, 3.0], [3.0, 0.0, 3.0], [3.0, 3.0, 0.0]], "symbols": ["Au", "Al", "Al"], "fractional_positions": [[0.0, 0.0, -0.0], [0.25, 0.25, 0.25], [0.75, 0.75, 0.75]]}, "structure_after_relaxing": {"cell_angstrom": [[0.0, 3.0049, 3.0049], [3.0049, 0.0, 3.0049], [3.0049, 3.0049, 0.0]], "symbols": ["Au", "Al", "Al"], "fractional_positions": [[0.0, 0.0, -0.0], [0.25, 0.25, 0.25], [0.75, 0.75, 0.75]]}, "hill_moduli_GPa": {"young": 121.1, "bulk": 118.5, "shear": 45.5}, "elastic_constants_in_the_relaxed_structures_axes_GPa": [[160.8, 97.3, 97.3, -0.0, -0.0, 0.0], [97.3, 160.8, 97.3, -0.0, -0.0, 0.0], [97.3, 97.3, 160.8, -0.0, -0.0, 0.0], [-0.0, -0.0, -0.0, 57.9, -0.0, -0.0], [-0.0, -0.0, -0.0, -0.0, 57.9, -0.0], [0.0, 0.0, 0.0, -0.0, -0.0, 57.9]], "elasticity": "Voigt order xx, yy, zz, yz, xz, xy, with engineering shears, from stresses under strains of about 1% with the atoms relaxed. The moduli are Hill's means for random grains.", "run_times": ["r²SCAN relaxation of the cell, 2 runs (3 atoms): 5 s each on 4 vCPUs (AMD EPYC).", "r²SCAN relaxation in a strained cell, 3 runs (3 atoms): 11 to 35 s each on 4 vCPUs (AMD EPYC).", "r²SCAN bands in the DFT code (3 atoms): 2 s on 16 vCPUs (AMD EPYC)."]}